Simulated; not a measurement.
{"formula": "Cu3AlTe4", "space_group": "I-42m", "property": "band gap", "method": {"name": "HSE06, without phonons or spin–orbit coupling", "program": "dft", "known_error": "In our tests HSE06 closed several narrow gaps, of up to 0.3 eV, and an optical one of 0.75 eV. A zero can also be false where the real crystal has a lower symmetry."}, "notes": ["The calculation keeps the crystal's symmetry, so it could miss a gap that needs orbitals or charges to order, or atoms to pair."], "structure": {"cell": {"a": 5.869, "c": 11.973}, "sites": [["Cu", "2a", 0, 0, 0], ["Cu", "4d", 0, 0.5, 0.25], ["Al", "2b", 0, 0, 0.5], ["Te", "8i", 0.243, 0.243, 0.128]], "relaxed_in": "r²SCAN+rVV10", "starting_structure": "a guess, made by putting other elements into another crystal's structure, and relaxing or resizing it with learned potentials"}, "values": {"band_gap_eV": 0.0, "band_gap_with_spin_orbit_eV": null}, "ground_state": {"method": "r²SCAN+rVV10", "program": "dft", "energy_above_hull_meV_per_atom": 12, "band_gap_eV": 0.0, "band_gap_with_spin_orbit_eV": 0.0, "magnetic_order": "none"}, "notes_on_the_results": {"notes": ["HSE06 with spin–orbit coupling wasn't run, since so plain a metal would have no gap with it either."]}, "run_times": {"this_property": ["HSE06 single point with band energies (8 atoms, 75 k-points, bands at 8 k-points): 30 s on 16 vCPUs (AMD EPYC).", "HSE06 single point (8 atoms, 75 k-points): 20 s on 16 vCPUs (AMD EPYC).", "Together these used 13 vCPU-minutes."]}}